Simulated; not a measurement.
{"material": "amorphous SiO₂/largely crystalline HfO₂ with an oxide layer of 75% Dy and 25% Ta", "family": "dipole layers between amorphous silica and largely crystalline hafnia", "design": {"dopant": "Dy", "codopant": "Ta", "share": 25}, "added_cations_1e14_per_cm2": {"Dy": 5.44, "Ta": 1.81}, "method": "Learned potentials made this structure. NEP89 quenched the two films, and PET-MAD relaxed them, and then, with every mass set to 25 u, melted the middle of the stack at 5000 K, held it at 3200 K for 4.5 ps, cooled it to 1400 K in 9 ps and then to 100 K, and relaxed it. r²SCAN in our DFT code at 500 eV (PAW, Γ point, dipole correction) then relaxed it for up to 12 steps, towards 0.12 eV/Å. Atoms tagged 0 stayed where the potentials put them, and those tagged 2 moved as one body. The undoped stacks' and crystalline oxides' values were calculated beforehand in our DFT code, with the same PAW files. A threshold shift is the vacuum step of a blank, which is the same stack with a layer of HfO₂, less this stack's. The learned potential is poor for open 4f shells, so it melted Y in place of Dy, and only the DFT relaxation tells the two apart. There Dy is trivalent, with its 4f electrons held in the core, so their levels are left out of the gap.", "check_against_measurements": "This method missed its check: for six elements, differences between mean shifts were 0.32 V off, where 0.25 was allowed and predicting no change gives 0.44. That supports a large change's direction, and not its size. The other quantities are unchecked. Measured with Dy alone, in other stacks: about −0.25 V from a 1 nm cap, of which an unknown share reached the interface (Van Elshocht et al., Journal of Vacuum Science and Technology B 27, 209, 2009).", "limits": "There is no silicon channel, gate metal or fixed charge, and the layer was put at the interface by hand. The potentials have no explicit long-range electrostatics. PET-MAD's energies favour large dipoles more than r²SCAN's do, so it probably exaggerates differences between layers. The slab's free faces can set its gap. The melt's height is fixed by an assumed volume for each oxide, which the added thickness mostly repeats.", "note": "This is one small glass. Its step scatters from glass to glass by 0.6 to 1.2 V, depending on the layer, so only the mean of many is a prediction. A state's shares are as our DFT code divides it among the atoms, and another division would give other shares.", "caution": "Some of these results are doubtful; see the notes after them.", "zero_of_the_shifts": "The blank only adds HfO₂ to HfO₂, which should shift nothing, yet its vacuum step lies 0.26 ± 0.05 V from that of the stack with no layer, for an unknown cause. So the zero of these shifts is unsure by about that much, and those from the blank were mostly more negative than the measured ones.", "threshold_shift_of_all_cells_V": {"mean": -0.302, "standard_error": 0.072, "cells": 127, "mean_from_the_stack_with_no_layer": -0.039}, "r2SCAN": {"vacuum_step_hafnia_less_silica_eV": -0.288, "slab_gap_eV": 3.495, "highest_filled_state_shares": {"O": 0.95, "Si": 0.0, "Hf": 0.05, "Dy": 0.0, "Ta": 0.0}, "lowest_empty_state_shares": {"O": 0.38, "Si": 0.02, "Hf": 0.09, "Dy": 0.04, "Ta": 0.47}, "threshold_shift_V": -2.097, "largest_force_left_eV_per_angstrom": 0.239, "dopants": {"Dy": {"effective_coordination_number": 5.64, "oxygen_bond_angstrom": 2.285, "share_of_its_oxygens_on_Si": 0.67, "share_of_its_oxygens_on_Hf": 0.37}, "Ta": {"effective_coordination_number": 4.69, "oxygen_bond_angstrom": 1.918, "share_of_its_oxygens_on_Si": 0.22, "share_of_its_oxygens_on_Hf": 0.67}}, "Si_O_Si_bridges": 38, "oxygens_on_one_Si": 20, "O_O_bonds": 0}, "structure_from_the_learned_potentials": {"cell_angstrom": [10.5, 10.5, 29.0], "elements": "O Si Si Si O O O Si O O O Si Si O Si O Si Si Si O Si O O Si O O O Si Si O O O O O Si O O Si O O Si O O O O Si O O Si O O O O Si O Si O O O Si Si O O Si O O O O O O O O Hf O O Hf O O O O Hf O O Hf Hf O Hf O O O Hf O Hf O O O O O Hf O Hf O O O Hf O O Hf O O Hf Hf O O Hf O O O O Hf Hf O O O O Hf O Hf O O Hf O O O Hf O O O Hf O Hf O O Hf O Dy Ta Dy Dy O O O O Dy O O O O Dy O Ta O O O Dy O", "tags": "1110001111100100011011100101100111000101100000110010101100000111001000012121221112122112221111122121211122121111212222112211112222121122222211211111111111111111111111", "positions_angstrom": [[2.522, 3.952, 12.029], [3.978, 3.876, 11.39], [6.339, 7.45, 9.048], [1.159, 3.825, 5.823], [6.919, 7.622, 5.838], [6.469, 1.469, 6.06], [10.293, 3.923, 9.679], [9.66, 2.602, 10.422], [6.465, 1.958, 14.149], [7.744, 0.257, 11.14], [3.988, 10.388, 11.119], [8.874, 3.632, 6.148], [10.361, 4.846, 8.323], [4.923, 2.74, 12.129], [3.841, 4.795, 5.626], [1.033, 4.197, 7.409], [7.846, 0.888, 6.737], [7.386, 1.084, 9.808], [4.721, 10.092, 9.679], [4.77, 3.497, 5.227], [0.074, 7.528, 13.857], [10.196, 1.028, 10.058], [2.928, 8.538, 12.448], [8.081, 8.376, 6.722], [1.217, 0.791, 8.059], [9.48, 7.78, 15.104], [1.856, 8.238, 7.24], [4.3, 8.306, 13.286], [0.62, 10.414, 9.267], [8.982, 2.022, 6.441], [10.392, 9.069, 8.692], [10.475, 8.622, 12.727], [5.509, 8.692, 9.7], [6.998, 5.614, 13.04], [2.26, 1.358, 6.957], [3.602, 4.779, 7.226], [3.718, 9.927, 8.45], [7.387, 0.9, 14.99], [2.317, 4.683, 5.034], [8.058, 2.563, 10.035], [1.103, 0.632, 15.788], [7.567, 8.204, 8.282], [1.594, 2.268, 5.808], [10.159, 4.002, 5.196], [4.715, 6.122, 5.305], [6.066, 3.047, 6.11], [4.778, 5.266, 11.906], [5.725, 0.904, 9.781], [0.318, 7.854, 7.716], [0.245, 6.421, 8.489], [1.662, 9.736, 10.298], [8.157, 9.908, 6.181], [8.411, 1.438, 16.1], [4.162, 3.597, 8.168], [9.948, 2.631, 11.997], [6.07, 6.295, 11.888], [7.372, 3.883, 5.586], [3.384, 2.216, 7.769], [7.768, 0.681, 8.323], [3.17, 9.232, 7.074], [5.41, 7.195, 6.315], [4.05, 3.856, 9.754], [6.638, 6.492, 10.347], [2.452, 9.94, 11.712], [5.585, 6.609, 7.83], [2.811, 0.039, 6.18], [1.669, 0.501, 12.561], [9.612, 7.793, 6.595], [8.996, 4.578, 7.471], [4.389, 8.449, 6.383], [5.712, 3.369, 7.682], [5.541, 7.782, 12.365], [4.153, 0.087, 23.537], [6.909, 4.601, 15.674], [5.626, 0.088, 22.152], [0.739, 1.216, 18.701], [2.861, 8.845, 23.91], [8.146, 7.086, 21.958], [5.863, 6.511, 17.798], [6.678, 8.575, 20.302], [9.276, 3.195, 16.754], [8.149, 3.587, 21.959], [1.773, 5.132, 20.263], [4.154, 3.588, 23.54], [6.738, 5.34, 22.444], [9.474, 5.516, 19.781], [0.575, 5.466, 18.593], [5.621, 7.089, 22.15], [0.054, 1.837, 23.96], [0.054, 8.839, 23.963], [4.546, 0.202, 15.757], [1.917, 3.989, 18.01], [8.217, 3.738, 19.878], [7.49, 1.832, 20.26], [9.256, 8.883, 20.308], [2.9, 0.088, 21.952], [5.301, 8.836, 23.965], [4.377, 4.768, 15.837], [9.405, 3.587, 23.54], [6.519, 10.334, 15.915], [1.487, 5.342, 22.438], [1.524, 2.077, 20.323], [7.419, 3.756, 17.967], [7.959, 0.023, 13.772], [1.491, 1.84, 22.437], [0.37, 7.091, 22.147], [4.766, 2.159, 16.111], [6.741, 1.838, 22.445], [5.701, 10.497, 18.974], [3.842, 8.547, 19.44], [2.213, 8.579, 18.164], [5.581, 8.556, 18.446], [5.625, 3.589, 22.153], [4.324, 2.083, 20.436], [1.49, 8.84, 22.436], [0.374, 0.089, 22.147], [0.052, 5.339, 23.963], [5.299, 5.339, 23.966], [4.154, 7.168, 14.443], [2.973, 3.482, 19.817], [9.403, 7.088, 23.54], [8.152, 0.082, 21.96], [1.508, 7.225, 14.643], [9.413, 0.3, 18.469], [2.907, 1.533, 18.202], [7.911, 10.362, 19.782], [2.898, 3.59, 21.956], [9.408, 0.086, 23.539], [8.112, 5.34, 23.914], [8.114, 1.84, 23.915], [8.346, 7.256, 19.893], [2.858, 5.344, 23.909], [1.781, 10.068, 19.478], [7.014, 5.344, 20.301], [6.739, 8.838, 22.443], [2.894, 7.097, 21.954], [0.373, 3.59, 22.148], [2.862, 1.841, 23.909], [4.15, 7.09, 23.538], [5.302, 1.838, 23.966], [3.794, 0.37, 19.838], [9.889, 2.994, 18.76], [8.112, 8.837, 23.916], [3.014, 2.989, 16.625], [4.706, 9.816, 13.864], [9.112, 9.501, 16.579], [2.843, 6.14, 15.433], [5.934, 0.698, 12.378], [9.901, 0.187, 12.63], [0.634, 7.453, 18.509], [10.464, 0.174, 14.805], [1.079, 9.955, 16.956], [9.59, 3.684, 14.804], [5.62, 3.984, 14.017], [7.755, 8.537, 18.071], [4.045, 9.252, 16.997], [2.054, 4.38, 15.12], [2.602, 1.086, 15.382], [8.653, 5.674, 14.883], [10.234, 5.994, 13.331], [5.846, 4.737, 17.336], [4.444, 3.903, 18.291], [0.656, 1.994, 16.669], [9.766, 5.173, 16.956], [0.688, 4.002, 13.243], [2.707, 6.703, 17.147]]}, "structure_after_r2SCAN": {"cell_angstrom": [10.5, 10.5, 29.0], "elements": "O Si Si Si O O O Si O O O Si Si O Si O Si Si Si O Si O O Si O O O Si Si O O O O O Si O O Si O O Si O O O O Si O O Si O O O O Si O Si O O O Si Si O O Si O O O O O O O O Hf O O Hf O O O O Hf O O Hf Hf O Hf O O O Hf O Hf O O O O O Hf O Hf O O O Hf O O Hf O O Hf Hf O O Hf O O O O Hf Hf O O O O Hf O Hf O O Hf O O O Hf O O O Hf O Hf O O Hf O Dy Ta Dy Dy O O O O Dy O O O O Dy O Ta O O O Dy O", "tags": "1110001111100100011011100101100111000101100000110010101100000111001000012121221112122112221111122121211122121111212222112211112222121122222211211111111111111111111111", "positions_angstrom": [[2.388, 4.029, 11.919], [3.872, 3.983, 11.356], [6.311, 7.492, 9.04], [1.159, 3.825, 5.823], [6.919, 7.622, 5.838], [6.469, 1.469, 6.06], [10.293, 3.951, 9.684], [9.615, 2.633, 10.385], [6.231, 2.007, 14.138], [7.707, 0.366, 11.132], [3.942, 10.487, 11.083], [8.874, 3.632, 6.148], [10.361, 4.846, 8.323], [4.827, 2.87, 12.099], [3.841, 4.795, 5.626], [1.033, 4.197, 7.409], [7.846, 0.888, 6.737], [7.354, 1.148, 9.776], [4.705, 10.151, 9.673], [4.77, 3.497, 5.227], [-0.044, 7.698, 13.633], [10.148, 1.07, 10.01], [2.848, 8.656, 12.395], [8.081, 8.376, 6.722], [1.217, 0.791, 8.059], [9.377, 7.957, 14.87], [1.856, 8.238, 7.24], [4.22, 8.492, 13.239], [0.579, 10.438, 9.255], [8.982, 2.022, 6.441], [10.392, 9.069, 8.692], [10.375, 8.791, 12.499], [5.528, 8.77, 9.678], [6.848, 5.689, 12.97], [2.26, 1.358, 6.957], [3.602, 4.779, 7.226], [3.718, 9.927, 8.45], [7.229, 1.005, 15.019], [2.317, 4.683, 5.034], [8.027, 2.631, 9.95], [0.945, 1.005, 15.615], [7.567, 8.204, 8.282], [1.594, 2.268, 5.808], [10.159, 4.002, 5.196], [4.715, 6.122, 5.305], [6.066, 3.047, 6.11], [4.593, 5.416, 11.852], [5.697, 0.975, 9.74], [0.318, 7.854, 7.716], [0.245, 6.421, 8.489], [1.645, 9.787, 10.256], [8.157, 9.908, 6.181], [8.186, 1.783, 16.016], [4.162, 3.597, 8.168], [9.841, 2.674, 11.965], [5.918, 6.389, 11.857], [7.372, 3.883, 5.586], [3.384, 2.216, 7.769], [7.768, 0.681, 8.323], [3.17, 9.232, 7.074], [5.41, 7.195, 6.315], [4.02, 3.908, 9.727], [6.553, 6.546, 10.342], [2.382, 10.059, 11.672], [5.585, 6.609, 7.83], [2.811, 0.039, 6.18], [1.57, 0.62, 12.487], [9.612, 7.793, 6.595], [8.996, 4.578, 7.471], [4.389, 8.449, 6.383], [5.712, 3.369, 7.682], [5.436, 7.894, 12.335], [3.943, 0.616, 23.297], [6.728, 4.892, 15.572], [5.416, 0.617, 21.912], [0.59, 1.612, 18.508], [2.651, 9.373, 23.669], [7.936, 7.615, 21.718], [5.639, 6.977, 17.53], [6.524, 9.124, 20.036], [9.05, 3.52, 16.59], [7.939, 4.116, 21.719], [1.578, 5.696, 19.969], [3.944, 4.116, 23.3], [6.528, 5.869, 22.204], [9.363, 6.022, 19.459], [0.445, 5.993, 18.234], [5.411, 7.617, 21.91], [-0.156, 2.366, 23.72], [-0.156, 9.367, 23.723], [4.343, 0.596, 15.533], [1.718, 4.389, 17.795], [8.123, 4.235, 19.67], [7.352, 2.333, 20.036], [9.099, 9.361, 20.118], [2.69, 0.617, 21.712], [5.091, 9.365, 23.725], [4.179, 5.107, 15.758], [9.196, 4.116, 23.3], [6.232, 10.573, 15.948], [1.277, 5.87, 22.198], [1.359, 2.553, 20.087], [7.272, 4.186, 17.826], [7.785, 0.15, 13.774], [1.281, 2.368, 22.197], [0.16, 7.619, 21.907], [4.572, 2.586, 15.876], [6.531, 2.366, 22.205], [5.536, 11.01, 18.711], [3.801, 8.949, 19.162], [2.154, 9.002, 17.992], [5.518, 9.088, 18.127], [5.416, 4.117, 21.913], [4.12, 2.578, 20.233], [1.28, 9.369, 22.196], [0.165, 0.618, 21.906], [-0.158, 5.868, 23.723], [5.089, 5.868, 23.726], [4.05, 7.466, 14.477], [2.768, 4.004, 19.62], [9.193, 7.617, 23.3], [7.942, 0.61, 21.72], [1.384, 7.462, 14.439], [9.328, 0.652, 18.282], [2.762, 1.912, 17.977], [7.787, 10.872, 19.581], [2.688, 4.119, 21.716], [9.198, 0.614, 23.299], [7.902, 5.869, 23.674], [7.904, 2.369, 23.675], [8.189, 7.722, 19.68], [2.648, 5.872, 23.669], [1.666, 10.44, 19.324], [6.877, 5.855, 20.033], [6.529, 9.367, 22.203], [2.684, 7.626, 21.714], [0.163, 4.119, 21.908], [2.652, 2.369, 23.668], [3.94, 7.618, 23.298], [5.092, 2.366, 23.726], [3.677, 0.854, 19.652], [9.71, 3.343, 18.559], [7.902, 9.366, 23.676], [2.803, 3.353, 16.446], [4.603, 10.026, 13.745], [9.445, 9.354, 16.692], [2.678, 6.435, 15.346], [5.875, 0.844, 12.331], [9.743, 0.325, 12.607], [0.259, 8.063, 17.954], [10.296, 0.383, 14.738], [1.07, 10.394, 16.823], [9.399, 3.95, 14.623], [5.421, 4.036, 14.069], [7.668, 8.777, 17.86], [3.768, 9.657, 16.742], [1.895, 4.698, 14.926], [2.412, 1.504, 15.136], [8.456, 5.912, 14.632], [10.11, 6.18, 13.1], [5.679, 5.176, 17.236], [4.282, 4.352, 18.181], [0.487, 2.37, 16.462], [9.625, 5.512, 16.714], [0.537, 4.199, 13.108], [2.372, 6.986, 17.075]]}, "notes_on_the_results": {"known_limit": "Where our DFT code holds a lanthanide's 4f shell in the core, it uses pslibrary's PAW files with an added f projector. That projector was set by agreement with VASP, so a repeat in VASP isn't wholly independent. "}, "run_times": ["melt and quench of 2 cells with the learned potential PET-MAD, 64 runs (166 atoms): 2,088 to 6,981 s each on 4 vCPUs (AMD EPYC, Intel Xeon).", "r²SCAN relaxation in our DFT code, 127 runs (166 atoms): 126 to 1,321 s each on 16 vCPUs (AMD EPYC, Intel Xeon).", "HSE06 single point in our DFT code, 4 runs (166 atoms): 553 to 970 s each on 16 vCPUs (AMD EPYC, Intel Xeon)."]}